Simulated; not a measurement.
{"formula": "La6Ir2Se3S", "space_group": "C2/m", "property": "electric field gradients and quadrupole couplings", "method": {"name": "r²SCAN+rVV10", "program": "dft", "known_error": "These runs use's own PAW data, which differ from the ground state's."}, "notes": ["The gradients are for atoms at rest. Vzz is the tensor's principal value of largest size. A coupling is the size of eQVzz/h, for the isotope's tabulated quadrupole moment Q (Stone, IAEA, INDC(NDS)-0833, 2021). A site's number counts its element's sites in the structure's order.", "Spin–orbit coupling is left out, which can move the gradients at and beside Ir. In our tests it moved some heavy elements' by next to nothing, and Bi's in Bi₂Se₃ by over half."], "caution": "Some of these results are doubtful; see the notes after them.", "values": {"sites": {"La1": {"Vzz_1e21_V_per_m2": -3.31, "asymmetry": 0.85, "isotope": "139La", "quadrupole_coupling_size_MHz": 16.5, "highest_NQR_line_MHz": 3.26}, "La2": {"Vzz_1e21_V_per_m2": -6.41, "asymmetry": 0.0, "isotope": "139La", "quadrupole_coupling_size_MHz": 32.0, "highest_NQR_line_MHz": 6.85}, "La3": {"Vzz_1e21_V_per_m2": 1.64, "asymmetry": 0.86, "isotope": "139La", "quadrupole_coupling_size_MHz": 8.15, "highest_NQR_line_MHz": 1.61}, "Ir": {"Vzz_1e21_V_per_m2": -11.4, "asymmetry": 0.56, "Vzz_axis": "at 73° to its shortest bond (to La)", "isotope": "191Ir", "quadrupole_coupling_size_MHz": 224, "highest_NQR_line_MHz": 118}, "Se1": {"Vzz_1e21_V_per_m2": 1.58, "asymmetry": 0.75}, "Se2": {"Vzz_1e21_V_per_m2": 0.9, "asymmetry": 0.38}, "S": {"Vzz_1e21_V_per_m2": -0.61, "asymmetry": 0.96, "isotope": "33S", "quadrupole_coupling_size_MHz": 1.02, "highest_NQR_line_MHz": 0.583}}}, "structure": {"cell": {"a": 18.788, "b": 4.191, "c": 8.74, "beta": 105.81}, "sites": [["La", "4i", 0.1677, 0, 0.608], ["La", "4i", 0.1728, 0, 0.0717], ["La", "4i", 0.4897, 0, 0.2492], ["Ir", "4i", 0.334, 0, 0.1677], ["Se", "2a", 0, 0, 0], ["Se", "4i", 0.3397, 0, 0.6606], ["S", "2c", 0, 0, 0.5]], "relaxed_in": "r²SCAN+rVV10", "starting_structure": "a calculated one from the Alexandria database"}, "ground_state": {"method": "r²SCAN+rVV10", "program": "dft", "energy_above_hull_meV_per_atom": 5, "magnetic_order": "none"}, "notes_on_the_results": {"notes": ["By Löwdin's projections in the DFT code, Ir's d orbitals hold 8.14 electrons, and dxy + dx²−y² − (dxz + dyz)/2 − dz² is −0.02, with z along the axis of Vzz. These counts move charge from anions to cations, so they compare only between sites with like neighbours, and to about 0.03 electron. A positive imbalance makes Vzz more positive, but uneven p orbitals, which aren't counted, often outweigh it.", "The gradient at Ir is less sure than the known error says.", "At La1, La2, La3, Se1, Se2 and S, a coarser mesh of k-points may change the gradient by up to a quarter, or by 0.04 × 10²¹ V/m² where it is small.", "Where the asymmetry is near 1, Vzz's sign and axis say little."]}, "run_times": {"this_property": ["r²SCAN+rVV10 single point with electric field gradients (12 atoms, 600 k-points): 5.2 min on 4 vCPUs (Intel Xeon).", "r²SCAN+rVV10 single point with electric field gradients on a coarser k-mesh as a check (12 atoms, 288 k-points): 68 s on 4 vCPUs (Intel Xeon).", "r²SCAN+rVV10 single point (12 atoms, 288 k-points): 32 s on 16 vCPUs (AMD EPYC).", "Together these used 34 vCPU-minutes."]}}